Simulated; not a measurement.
{"material": "amorphous Al₆₆Ta₁₄Si₁₃Sc₇ oxide", "family": "silicate, aluminate and oxynitride glasses", "design": {"Al": 66, "Mg": 0, "Sr": 0, "La": 0, "Y": 0, "Sc": 7, "Ta": 14, "Ti": 0, "nitrogen": 0}, "nominal_atomic_percent": {"Al": 24.4, "Ta": 5.18, "Si": 4.81, "Sc": 2.59, "O": 63.03}, "method": "A learned potential (a NEP fitted to r²SCAN) cooled 16 melts of about 398 atoms from 3330 K at 7 K/ps in LAMMPS. Anions were kept from pairing in the melts, and any percentage of N in the name is of the anions. The densities and neighbours are the potential's, at 300 K, over the 16 that stayed amorphous. The mean coordination counts the anions around a cation, which lie within 2.4 Å of Al, 2.75 Å of Sc, 2.1 Å of Si and 2.6 Å of Ta. The neighbours are counted in the same way. The rest are means over small cells, which the potential quenched faster. r²SCAN in the DFT code relaxed the atoms without spin, in a cell whose volume the potential had set, and HSE06 was run on the result. A gap lies between a cell's highest filled and lowest empty levels at Γ, so tail and defect states count. The formation energy is from the elements' crystals and O₂ and N₂ molecules, with no correction. The quench is many orders of magnitude faster than any real melt's, and the glass has no hydrogen or pores, so a deposited film may be denser or lighter. This composition may crystallise or unmix when it is really melted.", "check_against_measurements": {"summary": "This method's density was compared with 56 measurements on bulk silicate, aluminate and oxynitride glasses, of which 23 were new after the potential's last refit. It was 4% low on average and 11% low at worst, in the only glass with Ta, and a change between two glasses was off by 3.7% (root mean square). Only one glass had Ti, and every one with nitrogen also had Mg, Sr, Sc, Y or La. The number density is the same quantity over the known mean mass, so it has the same errors. No deposited film was compared, and nor was any gap, formation energy or coordination number.", "properties": {"density": {"bar": "met", "least_change_taken_as_resolved": "8%"}, "number density": {"bar": "met", "least_change_taken_as_resolved": "8%"}}}, "density_g_per_cm3": {"mean": 3.789, "standard_error": 0.018}, "atoms_per_nm3": {"mean": 79.922, "standard_error": 0.37}, "mean_coordination": {"mean": 4.639, "standard_error": 0.01}, "formation_energy_ev_per_atom": {"mean": -3.113, "standard_error": 0.004}, "r2scan_gap_ev": {"mean": 4.04, "standard_error": 0.097}, "hse06_gap_ev": {"mean": 5.234, "standard_error": 0.098}, "each_glass_density_g_per_cm3": [3.776, 3.758, 3.697, 3.876, 3.65, 3.847, 3.93, 3.755, 3.753, 3.874, 3.788, 3.834, 3.747, 3.796, 3.806, 3.735], "neighbours": {"Al": {"O": {"number": 4.443, "distance_angstrom": 1.822}}, "Sc": {"O": {"number": 5.909, "distance_angstrom": 2.177}}, "Si": {"O": {"number": 4.02, "distance_angstrom": 1.634}}, "Ta": {"O": {"number": 5.503, "distance_angstrom": 1.989}}}, "small_cells": {"asked": 6, "relaxed": 6, "with_hse06": 6, "whose_relaxation_ended_early": 0, "with_crystalline_order": 0}, "run_times": ["a learned potential's quench at 7 K/ps in LAMMPS, 4 melts to a run, 4 runs (397 to 398 atoms): 3,695 to 3,831 s each on 4 vCPUs (AMD EPYC).", "a learned potential's quench of 6 small cells in LAMMPS (81 atoms): 283 s on 4 vCPUs (AMD EPYC).", "r²SCAN relaxation, 6 runs (79 to 81 atoms): 31 to 58 s each on 16 vCPUs (Intel Xeon).", "r²SCAN single point, 6 runs (79 to 81 atoms): 10 to 15 s each on 16 vCPUs (Intel Xeon).", "HSE06 single point, 6 runs (79 to 81 atoms): 21 to 57 s each on 16 vCPUs (Intel Xeon)."]}